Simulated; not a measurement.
{"formula": "Tl3Sb2AsTe6", "space_group": "C2/m", "property": "Mössbauer parameters", "of": {"nucleus": "121Sb"}, "method": {"name": "r²SCAN+rVV10", "program": "dft", "known_error": "In our tests its isomer shifts missed 16 measured ones by 0.5 mm/s on average, and its quadrupole couplings missed 83 measured ones of various elements, three of them Sb's, by 10% in the median."}, "notes": ["The parameters are for atoms at rest. Velocities are for the γ ray of 37.13 keV. The coupling is eQVzz, for the ground level's tabulated quadrupole moment Q of −543 mb (Stone, IAEA, INDC(NDS)-0833, 2021).", "The isomer shift is against InSb, from the density at the nucleus by a straight line that is fitted to the measured shifts of 16 sites. In our tests that line put InSb itself at +0.47 mm/s, and not at zero. How well it ranks similar crystals hasn't been tested.", "Spin–orbit coupling is left out, which can move the gradients at and beside Tl, Sb and Te. In our tests it moved some heavy elements' by next to nothing, and Bi's in Bi₂Se₃ by over half.", "The remaining notes are on the crystal's structure and ground state.", "The ground state's two gaps alone don't show whether spin–orbit coupling has inverted the bands.", "Without spin–orbit coupling, a narrow gap in r²SCAN+rVV10 of a compound of Sb, Te, Hg or Tl can be too wide as well as too narrow.", "With spin–orbit coupling a gap in r²SCAN+rVV10 is usually too narrow, unless the bands are inverted, so it needn't be nearer the real one than the gap without."], "structure": {"cell": {"a": 7.578, "b": 13.108, "c": 8.186, "beta": 107.91}, "sites": [["Tl", "2a", 0, 0, 0], ["Tl", "4g", 0, 0.3256, 0], ["Sb", "4h", 0, 0.1661, 0.5], ["As", "2d", 0, 0.5, 0.5], ["Te", "4i", 0.2547, 0, 0.7189], ["Te", "8j", 0.2299, 0.3407, 0.7128]], "relaxed_in": "r²SCAN+rVV10", "starting_structure": "a calculated one from the Alexandria database"}, "values": {"sites": {"Sb": {"isomer_shift_mm_per_s": -6.7, "quadrupole_coupling_mm_per_s": 0.55, "Vzz_1e21_V_per_m2": -1.26, "asymmetry": 0.16, "Vzz_axis": "at 50° to its shortest bond (to Te)"}}}, "ground_state": {"method": "r²SCAN+rVV10", "program": "dft", "energy_above_hull_meV_per_atom": 9, "magnetic_order": "none"}, "notes_on_the_results": {"notes": ["By Löwdin's projections, Sb's valence shell holds 1.94 s and 2.69 p electrons, of which the p orbital along the axis of Vzz holds 0.90 electrons, and the two across it 0.90 each on average. These counts move charge from anions to cations, so they compare only between sites with like neighbours, and to about 0.03 electron. In our tests an imbalance of under 0.2 electron followed the gradient poorly. In a few test crystals an s electron was worth about −19 mm/s of shift, and a p electron +1."]}, "run_times": {"this_property": ["r²SCAN+rVV10 single point with electric field gradients (12 atoms, 96 k-points): 12 s on 16 vCPUs (Intel Xeon).", "r²SCAN+rVV10 single point (12 atoms, 96 k-points): 19 s on 16 vCPUs (Intel Xeon).", "Together these used 8.3 vCPU-minutes."]}}